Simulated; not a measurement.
{"formula": "La3AgGeS7", "space_group": "P6_3", "property": "Pockels effect", "method": {"name": "r²SCAN perturbation theory for χ⁽²⁾, the Raman tensors, the Born charges and the vibrations at Γ, in a clamped cell at 0 K and at low optical frequency", "program": "The DFT code, with our own scripts for combining those by Veithen, Gonze and Ghosez's formula", "known_error": "In our tests on ten bulk crystals with gaps over 1.5 eV in r²SCAN, a main entry was typically 16% from the measured one and 0.6 to 1.3 times it, but three or four times off against films of AlN and GaN, and other entries were rougher."}, "notes": ["r is in Voigt's notation, with x along a and z along c. Symmetry gives the entries that aren't listed, and all change sign in the inverted crystal.", "Each largest value is over all polarisations of the light and directions of the field. The field's sense, which isn't given, is the one that makes r positive, and its parts' signs follow that.", "A field E changes the refractive index n by −n³rE/2.", "The remaining notes are on the crystal's structure and ground state.", "r²SCAN puts Cu's and Ag's filled d levels too high, so such a compound's gap is typically 0.6 to 1.1 eV too narrow, and can close."], "values": {"largest_r_pm_per_V": 0.6, "largest_n3r_pm_per_V": 10.3, "largest_n3r_over_the_permittivity_along_the_field_pm_per_V": 0.67, "of_the_largest_r": {"light_polarised": "at θ = 43° from z, at any φ", "field": "at θ = 62° from z and at the light's φ plus 15°", "electrons_part_pm_per_V": 0.46, "ions_part_pm_per_V": 0.14, "clamped_permittivity_along_the_field": 15.3, "vibrations_that_give_most": [{"frequency_cm-1": 207, "part_pm_per_V": 0.29, "kinetic_energy": "84% on S"}, {"frequency_cm-1": 124, "part_pm_per_V": -0.21, "kinetic_energy": "59% on La, 17% on S, 12% on Ag and 12% on Ge"}]}, "r_pm_per_V": {"r51": -0.51, "r33": -0.36, "r13": -0.19, "r41": 0.13}, "electrons_parts_pm_per_V": {"r51": -0.49, "r33": 0.28, "r13": -0.49, "r41": 0.0}, "ions_parts_pm_per_V": {"r51": -0.02, "r33": -0.63, "r13": 0.31, "r41": 0.13}, "refractive_indices_for_light_polarised": {"across c": 2.59, "along c": 2.584}}, "structure": {"cell": {"a": 10.502, "c": 5.877}, "sites": [["Ag", "2a", 0, 0, 0], ["La", "6c", 0.1238, 0.359, 0.0424], ["Ge", "2b", "1/3", "2/3", 0.6284], ["S", "2b", "1/3", "2/3", 0.2566], ["S", "6c", 0.0908, 0.2646, 0.5275], ["S", "6c", 0.1114, 0.5892, 0.7787]], "relaxed_in": "r²SCAN", "starting_structure": "a calculated one from the Materials Project"}, "ground_state": {"method": "r²SCAN", "program": "dft", "energy_above_hull_meV_per_atom": 0, "magnetic_order": "none"}, "notes_on_the_results": {"notes": ["The electrons' response keeps r²SCAN's own gap, which is about 2.3 eV on its k-mesh, though a mesh can miss the band edges. The cell is clamped, as above its acoustic resonances, so the part that a piezoelectric strain adds is left out.", "The product n³r is largest for about the same light and field as r.", "The ratio of n³r to the clamped permittivity along the field is largest for about the same light and field as r."]}, "run_times": {"this_property": ["r²SCAN DFPT Raman tensors and χ⁽²⁾ with their ground state (24 atoms, 36 k-points, further k-points of its own for the field's response): 5.1 min on 16 vCPUs (AMD EPYC).", "r²SCAN DFPT Γ-point phonons, permittivity and Born charges with their ground state (24 atoms, 45 k-points, further k-points of its own for the field's response): 3.4 min on 16 vCPUs (AMD EPYC).", "Together these used 2.3 vCPU-hours."]}}